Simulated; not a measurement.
{"formula": "Pd9CuGa2", "space_group": "P4/mmm", "property": "Bader charges", "method": {"name": "r²SCAN, with Bader's analysis of the density", "program": "our DFT code", "known_error": "In our tests on over 100 crystals, our DFT code's and VASP's mean charges of an element differed by 0.01 e in the median, and by about 0.3 e at most, in perchlorates, where our DFT code's match a calculation with all the electrons."}, "notes": ["Sites are numbered by element in the order of the structure's list, and are given only where an element's atoms differ by 0.05 e or more.", "A Bader charge is not an oxidation state: in a salt it's usually smaller, and in an alloy it also counts how the atoms share the space.", "Our own script averages the atoms' charges, and gives any maximum of the density on a bond between two like atoms of a non-metal or metalloid to those atoms.", "Electrons between the atoms, as in an electride, count as an atom's unless the density has a maximum there."], "values": {"mean_charges_e": {"Pd": -0.19, "Cu": 0.31, "Ga": 0.7}, "charges_of_unlike_sites_e": {"Pd1": -0.13, "Pd2": -0.23, "Pd3": -0.22, "Pd4": -0.17}, "mean_basin_volumes_Å3": {"Pd": 15.4, "Cu": 11.3, "Ga": 11.8}}, "structure": {"cell": {"a": 3.902, "c": 11.414}, "sites": [["Pd", "1a", 0, 0, 0], ["Pd", "2e", 0, 0.5, 0.5], ["Pd", "2g", 0, 0, 0.3321], ["Pd", "4i", 0, 0.5, 0.1654], ["Cu", "1c", 0.5, 0.5, 0], ["Ga", "2h", 0.5, 0.5, 0.3321]], "relaxed_in": "r²SCAN", "starting_structure": "a calculated one from the Alexandria database"}, "ground_state": {"method": "r²SCAN", "program": "our DFT code", "energy_above_hull_meV_per_atom": 63, "magnetic_order": "none"}, "run_times": {"this_property": ["Our DFT code, r²SCAN single point with Bader charges (12 atoms, 486 k-points): 71 s on 4 vCPUs (Intel Xeon)."]}}